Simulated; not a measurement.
{"formula": "RbEuI3", "space_group": "Cmcm", "property": "effective masses", "method": {"name": "r²SCAN+rVV10 without spin–orbit coupling or phonons, as the bare bands' conductivity masses, averaged over each edge's carriers at 300 K", "program": "The DFT code and BoltzTraP2 26.3.1", "known_error": "We have no test on magnets or on bands as narrow as its holes', whose masses depend strongly on the functional, and whose real carriers often hop as small polarons."}, "notes": ["A carrier's mass is the harmonic mean over directions.", "The distance to the next band is the least at one k-point, among the states within 0.1 eV of the edge.", "A density-of-states mass is that of one band with both spins which would hold as many carriers.", "Spin–orbit coupling on its heavy atoms can change the masses markedly.", "Spin–orbit coupling splits a degenerate valence top, and can make the holes' density-of-states mass lighter.", "The moments are held in their order, which a real crystal may have lost at 300 K. Another order, even of nearly the same energy, can halve or double a heavy mass.", "Values are capped at 50 mₑ. A heavier mass is only rough, and the interpolation's noise can make it far too light.", "r²SCAN+rVV10 puts europium's filled 4f states too high, so the holes here may be theirs where a real crystal's aren't.", "Coordinates of k are in the reciprocal axes of the conventional cell.", "The remaining notes are on the crystal's structure and ground state.", "r²SCAN can make the volume of a compound of divalent Eu 5% too small.", "r²SCAN puts europium's filled 4f states too high, so the real gap may be much wider than r²SCAN's.", "With spin–orbit coupling a gap in r²SCAN+rVV10 is usually too narrow, so it needn't be nearer the real one than the gap without.", "r²SCAN+rVV10 can choose the wrong magnetic order, or give one to a crystal that really has none."], "caution": "Some of these results are doubtful; see the notes after them.", "values": {"electron_mass_mₑ": 0.62, "electron_masses_by_direction_mₑ": {"along a": 0.32, "along b": 0.81, "along c": 1.9}, "electron_density_of_states_mass_mₑ": 0.48, "effective_density_of_conduction_states_at_300_K_per_cm3": 8.3e+18, "conduction_bottom_at": "zone-boundary point k = (0, 1, 0)", "distance_to_the_next_conduction_band_of_its_spin_eV": 0.06, "distance_to_the_conduction_bottom_of_the_other_spin_eV": 0.47, "hole_mass_mₑ": 37, "hole_masses_by_direction_mₑ": {"along a": 25, "along c": 26, "along b": "over 50"}, "hole_density_of_states_mass_mₑ": 23, "effective_density_of_valence_states_at_300_K_per_cm3": 2.8e+21, "valence_top_at": "Γ", "distance_to_the_next_valence_band_of_its_spin_eV": 0.0, "distance_to_the_valence_top_of_the_other_spin_eV": 2.68}, "structure": {"cell": {"a": 4.7, "b": 15.343, "c": 12.032}, "sites": [["Rb", "4c", 0, 0.2507, 0.25], ["Eu", "4a", 0, 0, 0], ["I", "4c", 0, 0.9303, 0.25], ["I", "8f", 0, 0.3603, 0.5551]], "relaxed_in": "r²SCAN+rVV10", "starting_structure": "a calculated one, made by putting other elements into a structure from the Materials Project or the Crystallography Open Database and relaxing it with the learned potential PET-OMat"}, "ground_state": {"method": "r²SCAN+rVV10", "program": "dft", "energy_above_hull_meV_per_atom": 0, "magnetic_order": "ferromagnetic", "kind_of_order_is_decided_in_this_method": false}, "notes_on_the_results": {"notes": ["The valence band comes within 0.02 eV of its top at the zone-boundary point k = (0, 1, 0) too.", "Holes, whose edge lies at Γ: 25.0 mₑ along a, 26.2 along c and 360 along b, with a harmonic mean of 37.0. Their band comes within 0.02 eV of that edge at the zone-boundary point k = (0, 1, 0), where the gap counts as direct. Their density-of-states mass, that of one band with both spins which would hold as many carriers as all their valleys do, is 23.3 mₑ. Two bands of one spin meet at the edge, to within 5 meV. The other spin's edge lies about 2.68 eV lower.", "The gap of these bands, 1.06 eV, is well under HSE06's, 3.14, so their edges may be other states than the real ones, or have other shapes.", "The remaining notes are on the crystal's structure and ground state.", "The magnetic order is undecided, since the lowest states are too close to rank with confidence.", "The gap depends on the order: in r²SCAN+rVV10 and on the same k-points, another state, with opposed spins and no net moment, has a gap that is 0.12 eV wider."]}, "run_times": {"this_property": ["r²SCAN+rVV10 single point with band energies, 6 runs (10 atoms, 96 k-points, spin-polarised): from 25 s (bands at 34 k-points) to 2.1 min (bands at 320 k-points) on 16 vCPUs (Intel Xeon), summing to 7.0 min.", "BoltzTraP2, band interpolation and Boltzmann transport (10 atoms, 17 bands, 508 irreducible k-points): 15 s on 4 vCPUs (AMD EPYC).", "Together these used 1.9 vCPU-hours."]}}